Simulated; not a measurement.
{"formula": "Ra3Yb4O9", "space_group": "R32", "property": "refractive index and optical absorption", "method": {"name": "r²SCAN by independent particles, moved to HSE06's gap, without excitons, local fields, phonons or spin–orbit coupling", "program": "dft", "known_error": "We have no test on compounds of ytterbium, and in our tests on 54 other crystals with direct gaps over 1.2 eV, it missed the refractive index measured below the gap by 3% on average."}, "notes": ["Spin–orbit coupling, which is left out, splits a partly filled f shell, and may change the gap and this spectrum markedly.", "The onsets share the error of HSE06's gap. We have no test on such magnets, and in our tests on 44 magnetic insulators of 3d metals HSE06 missed the measured gap by 0.7 eV on average.", "Coordinates of k are in the reciprocal axes of the conventional cell.", "The remaining notes are on the crystal's structure and ground state.", "Nearly all the compounds of Ra from which the hull is built are copies of like elements' compounds, so a missing competing phase is likelier than usual.", "r²SCAN binds trivalent Yb too weakly, by about 0.6 eV for each Yb atom beyond its usual error, and divalent YbCl₂ by 0.4, in our tests against measurement. It also puts Yb's filled 4f levels too high, which narrows the gap of a compound of divalent Yb or closes it.", "Beside the open 4f shell of trivalent Ce, Eu or Yb, the gap in r²SCAN usually opens at the 4f levels, and was 4 to 8 times too narrow in our tests on five oxides.", "r²SCAN can choose the wrong magnetic order, or give one to a crystal that really has none."], "caution": "Some of these results are doubtful; see the notes after them.", "values": {"refractive_index_at_long_wavelengths": 1.88, "electronic_permittivity": 3.53, "refractive_index_at_589_nm": 1.91, "refractive_index_at_589_nm_by_polarisation": {"across c": 1.89, "along c": 1.94}, "birefringence_at_long_wavelengths": 0.051, "birefringence_at_589_nm": 0.055, "abbe_number": 45, "onset_of_direct_absorption_at_1_per_μm_eV": 4.26, "onset_above_band_gap_eV": 0.01, "onset_of_direct_absorption_at_10_per_μm_eV": 4.31, "direct_absorption_at_589_nm_per_μm": 0, "efficiency_of_an_ideal_solar_cell_0.5_μm_thick_by_direct_absorption_percent": 0.0}, "structure": {"cell": {"a": 6.077, "c": 25.164}, "sites": [["Ra", "3a", 0, 0, 0], ["Ra", "6c", 0, 0, 0.4199], ["Yb", "6c", 0, 0, 0.1579], ["Yb", "6c", 0, 0, 0.2816], ["O", "9d", 0.4932, 0, 0], ["O", "18f", 0.0117, 0.5107, 0.4437]], "relaxed_in": "r²SCAN", "starting_structure": "a guess, made by putting other elements into another crystal's structure, with its cell estimated from like compounds, by learned potentials and a fit to DFT's volumes"}, "ground_state": {"method": "r²SCAN", "program": "dft", "energy_above_hull_meV_per_atom": 0, "magnetic_order": "ferromagnetic", "kind_of_order_is_decided_in_this_method": false}, "notes_on_the_results": {"notes": ["The shift to HSE06's gap, of 3.77 eV, is probably set by d or f levels. It would then be false for the other transitions, and this spectrum far from the real one.", "Every transition is moved up by 3.77 eV, which makes the least direct gap 4.26 eV, as in HSE06. That is also its band gap, to within 0.02 eV.", "The transition across r²SCAN's least direct gap, at a point near k = (0.01, 0.11, 0.12), is forbidden or nearly so: its Kane energy 2|p|²/m is under 0.01 eV. The first transition at that point whose mean Kane energy is 1 eV or more lies 2.95 eV higher. But absorption is strong just above that gap, so the transition across the least direct gap doesn't describe the edge.", "The polarisations' onsets lie close together: their spread, from where one reaches 1 per μm to where all do, is 0.01 eV.", "Up to 11 eV, the mean ε₂, smoothed by 0.1 eV, has peaks of 1.1 at 4.4 eV, 0.77 at 4.8 eV, 0.66 at 5.3 eV and 4.4 at 10.5 eV.", "The shift exceeds the gap that it corrects, so the strength of the absorption near the edge is uncertain. Where that absorption is strong, the index is uncertain too, even at long wavelengths. In a magnet one shift for all transitions is crude, and those within an ion's own shell, which colour many such crystals, are missing. Its magnetic order, with its orbitals, has less symmetry than the given structure, and so adds to any difference between polarisations. Domains, or warmth, would average that part out. r²SCAN misplaces the f levels of Yb, so the transitions from or to them are unreliable.", "The order of its spins splits polarisations that the given structure makes alike, so the spread of the onsets is unsure, and the birefringence may owe something to that order.", "The remaining notes are on the crystal's structure and ground state.", "The crystal's structure is within 0.1 Å of space group R-3m.", "The magnetic order is undecided, since the lowest states are too close to rank with confidence.", "A distortion to a lower symmetry shifts atoms by up to 0.03 Å, which is averaged out in the structure that is given."]}, "run_times": {"this_property": ["HSE06 single point with band energies (16 atoms, 30 k-points, bands at 5 k-points, spin-polarised): 23 min on 32 vCPUs (Intel Xeon).", "r²SCAN single point with independent-particle optics, 2 runs (16 atoms, 144 k-points, spin-polarised): 4.0 min (1 k-point for the optics, 55 empty bands) and 14 min (90 empty bands, k·p interpolation between the k-points) on 16 vCPUs (AMD EPYC).", "Together these used 17 vCPU-hours."]}}